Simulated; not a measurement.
{"material": "amorphous SiO₂/largely crystalline HfO₂ with an oxide layer of 75% Sc and 25% Zr", "family": "dipole layers between amorphous silica and largely crystalline hafnia", "design": {"dopant": "Sc", "codopant": "Zr", "share": 25}, "added_cations_1e14_per_cm2": {"Sc": 5.44, "Zr": 1.81}, "method": "Learned potentials made this structure. NEP89 quenched the two films, and PET-MAD relaxed them, and then, with every mass set to 25 u, melted the middle of the stack at 5000 K, held it at 3200 K for 4.5 ps, cooled it to 1400 K in 9 ps and then to 100 K, and relaxed it. r²SCAN at 500 eV (PAW, Γ point, dipole correction) then relaxed it for up to 12 steps, towards 0.12 eV/Å. Atoms tagged 0 stayed where the potentials put them, and those tagged 2 moved as one body. The undoped stacks' and crystalline oxides' values were calculated beforehand in the DFT code, with the same PAW files. A threshold shift is the vacuum step of a blank, which is the same stack with a layer of HfO₂, less this stack's.", "check_against_measurements": "This method missed its check: for six elements, differences between mean shifts were 0.32 V off, where 0.25 was allowed and predicting no change gives 0.44. That supports a large change's direction, and not its size. The other quantities are unchecked. Measured with Sc alone, in other stacks: −0.05 V for a whole film of its oxide, with fixed charge taken out (Adachi et al., ECS Transactions 11(4), 157, 2007). No measured shift was compared for Zr.", "limits": "There is no silicon channel, gate metal or fixed charge, and the layer was put at the interface by hand. The potentials have no explicit long-range electrostatics. PET-MAD's energies favour large dipoles more than r²SCAN's do, so it probably exaggerates differences between layers. The slab's free faces can set its gap. The melt's height is fixed by an assumed volume for each oxide, which the added thickness mostly repeats.", "note": "This is one small glass. Its step scatters from glass to glass by 0.6 to 1.2 V, depending on the layer, so only the mean of many is a prediction. A state's shares are as the DFT code divides it among the atoms, and another division would give other shares.", "zero_of_the_shifts": "The blank only adds HfO₂ to HfO₂, which should shift nothing, yet its vacuum step lies 0.26 ± 0.05 V from that of the stack with no layer, for an unknown cause. So the zero of these shifts is unsure by about that much, and those from the blank were mostly more negative than the measured ones. This layer's mean shift is negative from the blank and positive from the stack with no layer, so the calculation doesn't show which way it moves a threshold.", "threshold_shift_of_all_cells_V": {"mean": -0.124, "standard_error": 0.065, "cells": 127, "mean_from_the_stack_with_no_layer": 0.14}, "r2SCAN": {"vacuum_step_hafnia_less_silica_eV": -0.529, "slab_gap_eV": 4.325, "highest_filled_state_shares": {"O": 0.96, "Si": 0.0, "Hf": 0.04, "Zr": 0.0, "Sc": 0.0}, "lowest_empty_state_shares": {"O": 0.59, "Si": 0.11, "Hf": 0.14, "Zr": 0.06, "Sc": 0.1}, "threshold_shift_V": -1.47, "largest_force_left_eV_per_angstrom": 0.091, "dopants": {"Sc": {"effective_coordination_number": 5.44, "oxygen_bond_angstrom": 2.121, "share_of_its_oxygens_on_Si": 0.0, "share_of_its_oxygens_on_Hf": 0.78}, "Zr": {"effective_coordination_number": 4.63, "oxygen_bond_angstrom": 2.04, "share_of_its_oxygens_on_Si": 0.0, "share_of_its_oxygens_on_Hf": 0.7}}, "Si_O_Si_bridges": 48, "oxygens_on_one_Si": 0, "O_O_bonds": 0}, "HSE06_on_that_structure": {"vacuum_step_hafnia_less_silica_eV": -0.566, "slab_gap_eV": 5.37}, "structure_from_the_learned_potentials": {"cell_angstrom": [10.5, 10.5, 29.0], "elements": "O O O O Si O O Si O O O Si O O Si O O Si O O O O O O O O O O Si O Si O Si O O Si O Si O O O O Si O Si O O Si O O Si Si Si O O Si O O O O O Si Si O Si Si O Si Si Si O O O O O O O O O O O Hf Hf O Hf Hf O O O O O O O O O O O O O Hf O Hf O Hf O O O Hf O O O O Hf O O O O O Hf O Hf O Hf Hf Hf Hf Hf Hf Hf Hf O O O Hf Hf O O Hf O O O Hf O Hf O O O O Zr O Zr Sc O O Sc Sc O O O Sc O Sc O O Sc", "tags": "101111010100111100110011010010011000100010010101010101110000000101001001112111112221212111222121222222121211122211112212112111112122122222221112111111111111111111111", "positions_angstrom": [[1.331, 1.922, 10.016], [8.316, 8.392, 5.506], [5.621, 1.548, 12.422], [1.361, 0.364, 12.116], [1.434, 1.911, 11.654], [8.778, 4.745, 12.268], [6.318, 6.711, 5.327], [4.433, 2.385, 11.617], [1.421, 1.264, 5.581], [6.591, 0.621, 10.215], [6.534, 1.057, 6.006], [5.37, 5.598, 6.019], [4.535, 9.394, 10.423], [4.397, 5.079, 9.572], [8.551, 8.895, 11.57], [0.192, 2.83, 12.156], [9.181, 1.003, 5.647], [1.27, 0.757, 8.878], [7.753, 10.128, 12.293], [8.13, 2.189, 11.807], [0.269, 9.429, 5.782], [5.67, 9.144, 5.814], [8.136, 7.452, 12.205], [3.304, 7.431, 9.206], [2.613, 5.385, 7.622], [6.653, 5.66, 10.993], [7.86, 4.992, 8.183], [8.038, 2.604, 7.364], [5.073, 5.384, 11.006], [3.978, 0.631, 5.782], [2.709, 4.539, 6.238], [9.105, 6.187, 10.119], [3.65, 8.039, 10.68], [3.137, 3.019, 6.535], [5.168, 0.045, 8.079], [8.206, 8.943, 8.406], [1.144, 9.858, 9.684], [0.126, 0.5, 6.164], [1.202, 4.577, 5.645], [2.591, 0.856, 7.951], [2.892, 2.474, 12.232], [9.595, 8.329, 7.827], [6.825, 8.054, 6.088], [4.36, 6.796, 11.525], [2.78, 1.459, 6.45], [4.253, 1.578, 10.199], [8.992, 4.563, 5.844], [8.161, 6.021, 11.445], [10.44, 6.802, 5.853], [3.849, 8.646, 14.319], [10.389, 5.257, 6.326], [1.105, 9.506, 11.273], [3.793, 6.082, 8.462], [10.161, 8.972, 11.734], [9.393, 3.628, 9.968], [7.038, 0.996, 11.735], [3.939, 5.173, 5.35], [8.042, 10.459, 7.84], [7.034, 8.044, 7.717], [0.086, 0.824, 7.777], [4.993, 6.322, 7.419], [9.786, 8.22, 6.212], [7.77, 4.099, 6.834], [8.167, 8.902, 9.999], [9.235, 4.966, 9.053], [5.099, 0.252, 9.678], [6.305, 4.276, 6.175], [5.329, 0.082, 6.456], [9.254, 3.337, 11.57], [7.97, 1.132, 6.729], [10.423, 5.112, 7.961], [2.291, 8.415, 11.498], [4.727, 8.893, 17.961], [1.899, 3.694, 19.505], [5.775, 7.053, 23.619], [9.933, 7.025, 20.049], [9.814, 7.117, 16.143], [7.182, 3.59, 19.291], [7.202, 6.989, 19.614], [7.253, 0.075, 19.712], [8.538, 1.801, 21.856], [1.818, 8.798, 23.245], [4.404, 0.049, 22.146], [4.657, 3.575, 20.003], [9.652, 3.551, 22.146], [5.979, 5.352, 19.494], [5.816, 5.296, 21.663], [10.022, 8.703, 18.184], [2.139, 9.006, 17.885], [4.483, 5.166, 17.936], [8.217, 7.047, 23.671], [2.965, 0.049, 23.67], [3.289, 5.3, 21.858], [7.321, 1.532, 17.613], [0.524, 7.051, 23.617], [1.877, 6.827, 19.262], [5.775, 3.549, 23.621], [0.567, 8.797, 21.66], [2.966, 3.549, 23.673], [1.817, 5.299, 23.245], [8.216, 0.048, 23.669], [7.07, 8.798, 23.246], [2.063, 1.679, 17.89], [1.818, 1.797, 23.245], [1.931, 0.059, 19.864], [0.566, 5.3, 21.659], [4.692, 0.006, 20.009], [3.392, 0.063, 18.394], [4.672, 7.049, 19.894], [3.288, 1.8, 21.857], [8.54, 8.798, 21.856], [8.537, 5.3, 21.855], [0.915, 8.707, 19.612], [9.788, 5.201, 17.994], [1.667, 2.067, 14.761], [9.777, 3.582, 15.954], [8.216, 3.55, 23.673], [5.816, 1.791, 21.663], [5.511, 5.007, 16.138], [0.565, 1.79, 21.661], [3.35, 3.397, 18.173], [7.49, 8.87, 17.825], [7.068, 1.797, 23.247], [6.148, 8.776, 19.48], [5.777, 1.634, 16.276], [0.512, 5.263, 19.606], [0.694, 1.852, 19.578], [8.374, 3.61, 17.417], [4.403, 3.55, 22.149], [6.209, 1.825, 19.62], [2.966, 7.048, 23.671], [5.816, 8.797, 21.663], [2.052, 7.033, 16.274], [9.654, 0.05, 22.144], [7.068, 5.299, 23.247], [3.288, 8.799, 21.856], [0.525, 3.551, 23.615], [4.404, 7.051, 22.146], [5.776, 0.05, 23.619], [0.524, 0.049, 23.617], [9.914, 0.088, 19.916], [8.786, 10.486, 18.156], [2.001, 4.145, 16.712], [9.654, 7.05, 22.144], [10.144, 0.018, 16.405], [4.397, 5.1, 14.438], [6.865, 3.434, 15.94], [4.873, 7.016, 16.129], [2.72, 3.68, 14.783], [7.146, 5.48, 17.459], [5.057, 9.155, 15.744], [3.425, 7.211, 17.969], [4.776, 1.809, 18.186], [9.776, 1.997, 18.098], [3.257, 6.798, 14.661], [0.43, 5.433, 16.009], [4.326, 3.202, 16.131], [6.397, 0.064, 15.276], [9.972, 3.524, 20.138], [0.468, 1.896, 16.286], [4.871, 3.946, 11.738], [8.628, 7.068, 18.062], [4.064, 0.292, 16.359], [1.658, 5.292, 14.314], [0.547, 8.629, 16.443]]}, "structure_after_r2SCAN": {"cell_angstrom": [10.5, 10.5, 29.0], "elements": "O O O O Si O O Si O O O Si O O Si O O Si O O O O O O O O O O Si O Si O Si O O Si O Si O O O O Si O Si O O Si O O Si Si Si O O Si O O O O O Si Si O Si Si O Si Si Si O O O O O O O O O O O Hf Hf O Hf Hf O O O O O O O O O O O O O Hf O Hf O Hf O O O Hf O O O O Hf O O O O O Hf O Hf O Hf Hf Hf Hf Hf Hf Hf Hf O O O Hf Hf O O Hf O O O Hf O Hf O O O O Zr O Zr Sc O O Sc Sc O O O Sc O Sc O O Sc", "tags": "101111010100111100110011010010011000100010010101010101110000000101001001112111112221212111222121222222121211122211112212112111112122122222221112111111111111111111111", "positions_angstrom": [[1.324, 1.9, 10.025], [8.316, 8.392, 5.506], [5.601, 1.514, 12.396], [1.445, 0.335, 12.087], [1.44, 1.898, 11.674], [8.736, 4.707, 12.244], [6.318, 6.711, 5.327], [4.459, 2.367, 11.549], [1.421, 1.264, 5.581], [6.585, 0.566, 10.215], [6.534, 1.057, 6.006], [5.37, 5.598, 6.019], [4.514, 9.373, 10.422], [4.406, 5.076, 9.557], [8.56, 8.876, 11.571], [0.159, 2.798, 12.104], [9.181, 1.003, 5.647], [1.27, 0.757, 8.878], [7.748, 10.094, 12.283], [8.11, 2.148, 11.757], [0.269, 9.429, 5.782], [5.67, 9.144, 5.814], [8.179, 7.43, 12.223], [3.309, 7.431, 9.194], [2.613, 5.385, 7.622], [6.653, 5.727, 10.972], [7.86, 4.992, 8.183], [8.038, 2.604, 7.364], [5.09, 5.372, 10.988], [3.978, 0.631, 5.782], [2.709, 4.539, 6.238], [9.124, 6.18, 10.121], [3.637, 8.018, 10.68], [3.137, 3.019, 6.535], [5.168, 0.045, 8.079], [8.206, 8.943, 8.406], [1.149, 9.844, 9.658], [0.126, 0.5, 6.164], [1.202, 4.577, 5.645], [2.591, 0.856, 7.951], [2.917, 2.546, 12.125], [9.595, 8.329, 7.827], [6.825, 8.054, 6.088], [4.328, 6.76, 11.514], [2.78, 1.459, 6.45], [4.254, 1.545, 10.155], [8.992, 4.563, 5.844], [8.172, 6.012, 11.439], [10.44, 6.802, 5.853], [3.914, 8.682, 13.824], [10.389, 5.257, 6.326], [1.117, 9.493, 11.243], [3.793, 6.082, 8.462], [10.165, 9.003, 11.73], [9.365, 3.615, 9.944], [7.026, 0.953, 11.735], [3.939, 5.173, 5.35], [8.042, 10.459, 7.84], [7.034, 8.044, 7.717], [0.086, 0.824, 7.777], [4.993, 6.322, 7.419], [9.786, 8.22, 6.212], [7.77, 4.099, 6.834], [8.175, 8.872, 9.998], [9.235, 4.966, 9.053], [5.097, 0.216, 9.676], [6.305, 4.276, 6.175], [5.329, 0.082, 6.456], [9.223, 3.304, 11.542], [7.97, 1.132, 6.729], [10.423, 5.112, 7.961], [2.246, 8.346, 11.46], [4.668, 8.916, 17.502], [1.858, 3.718, 19.036], [5.762, 7.076, 23.15], [9.898, 7.051, 19.574], [9.746, 7.145, 15.67], [7.139, 3.624, 18.819], [7.161, 7.014, 19.154], [7.223, 0.095, 19.248], [8.525, 1.824, 21.388], [1.805, 8.821, 22.776], [4.391, 0.072, 21.677], [4.623, 3.598, 19.53], [9.639, 3.574, 21.677], [5.938, 5.382, 19.033], [5.803, 5.319, 21.194], [9.961, 8.725, 17.708], [2.079, 9.044, 17.413], [4.441, 5.194, 17.479], [8.204, 7.07, 23.202], [2.953, 0.072, 23.201], [3.276, 5.323, 21.389], [7.276, 1.559, 17.156], [0.512, 7.074, 23.148], [1.819, 6.849, 18.755], [5.762, 3.572, 23.152], [0.555, 8.82, 21.191], [2.953, 3.572, 23.204], [1.804, 5.322, 22.776], [8.204, 0.071, 23.2], [7.057, 8.821, 22.778], [2.015, 1.713, 17.41], [1.805, 1.82, 22.776], [1.904, 0.094, 19.395], [0.553, 5.323, 21.19], [4.663, 0.039, 19.535], [3.352, 0.092, 17.925], [4.632, 7.078, 19.422], [3.276, 1.823, 21.388], [8.527, 8.821, 21.387], [8.524, 5.323, 21.386], [0.86, 8.749, 19.134], [9.743, 5.231, 17.525], [1.596, 2.127, 14.315], [9.736, 3.61, 15.494], [8.204, 3.574, 23.204], [5.803, 1.814, 21.194], [5.469, 5.048, 15.686], [0.552, 1.813, 21.192], [3.316, 3.426, 17.723], [7.427, 8.891, 17.355], [7.056, 1.82, 22.778], [6.097, 8.797, 19.02], [5.744, 1.666, 15.813], [0.471, 5.29, 19.144], [0.656, 1.885, 19.109], [8.331, 3.642, 16.957], [4.39, 3.573, 21.68], [6.172, 1.846, 19.152], [2.953, 7.072, 23.202], [5.804, 8.82, 21.194], [1.995, 7.109, 15.756], [9.641, 0.073, 21.675], [7.056, 5.322, 22.778], [3.276, 8.822, 21.387], [0.513, 3.574, 23.146], [4.391, 7.074, 21.677], [5.763, 0.073, 23.15], [0.512, 0.072, 23.148], [9.889, 0.097, 19.438], [8.732, 10.505, 17.698], [1.974, 4.247, 16.278], [9.641, 7.073, 21.675], [10.088, 0.039, 15.924], [4.333, 5.14, 13.989], [6.821, 3.464, 15.483], [4.809, 7.043, 15.675], [2.671, 3.743, 14.375], [7.1, 5.524, 16.989], [5.058, 9.18, 15.303], [3.366, 7.241, 17.482], [4.732, 1.835, 17.718], [9.723, 2.018, 17.632], [3.224, 6.857, 14.164], [0.374, 5.477, 15.542], [4.286, 3.232, 15.674], [6.402, 0.086, 14.844], [9.935, 3.55, 19.659], [0.398, 1.903, 15.837], [4.991, 3.888, 11.631], [8.585, 7.087, 17.612], [4.052, 0.314, 15.888], [1.599, 5.325, 13.84], [0.482, 8.657, 15.972]]}, "run_times": ["melt and quench of 2 cells with the learned potential PET-MAD, 64 runs (165 atoms): 1,986 to 4,777 s each on 4 vCPUs (AMD EPYC, Intel Xeon).", "r²SCAN relaxation, 128 runs (165 atoms): 116 to 967 s each on 16 vCPUs (AMD EPYC, Intel Xeon).", "HSE06 single point, 4 runs (165 atoms): 430 to 681 s each on 16 vCPUs (AMD EPYC)."]}